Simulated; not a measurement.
{"formula": "K3Ho2TmSe6", "space_group": "C2/m", "property": "relaxed structure and formation energy", "method": {"name": "r²SCAN+rVV10", "program": "our DFT code"}, "notes": ["A learned potential took the relaxation's first steps, and DFT finished it. No distortion of lower symmetry was looked for, except any that an order of spins or orbitals brings, so the crystal may be unstable against one.", "The hull is built from a list of measured and predicted phases of these elements, in the same method. Most of those were relaxed by a learned potential and then loosely by DFT, which in a few left the potential's cell as it was.", "A label such as K1 counts that element's sites, in the structure's order.", "The formation energy is relative to bcc K, hcp Ho (taken without spin, though weak 5d moments would lower that metal by about 20 meV per atom in r²SCAN with 4f frozen), hcp Tm (taken without spin, though weak 5d moments would lower that metal by about 25 meV per atom in r²SCAN with 4f frozen) and trigonal Se.", "Our list of phases has no other structure of this formula, so none was compared.", "Ho and Tm are calculated as trivalent, with their 4f electrons held in the core, so those moments and levels are left out. Their PAW files are pslibrary's, regenerated with an added f projector that was set by agreement with VASP.", "Holding 4f in the core leaves false steps in formation energy from one lanthanide to the next. The energy above the hull mostly cancels these steps. A frozen 4f shell overstates the lanthanides' contraction. In our r²SCAN tests against measured cells, insulators' volumes were typically 2% too large with Pr or Nd and 1 to 2% too small with Dy to Tm, against 0.5% too large with Y, La or Lu. Tm's empty 4f level may really lie below the conduction band, and narrow the gap.", "The gap in r²SCAN+rVV10 is usually too narrow, unless a real 4f level lies inside it."], "structure": {"cell": {"a": 7.163, "b": 12.406, "c": 7.917, "beta": 107.56}, "sites": [["K", "2a", 0, 0, 0], ["K", "4g", 0, 0.3328, 0], ["Ho", "4h", 0, 0.1666, 0.5], ["Tm", "2d", 0, 0.5, 0.5], ["Se", "4i", 0.2375, 0, 0.7062], ["Se", "8j", 0.2343, 0.3344, 0.7059]], "relaxed_in": "r²SCAN+rVV10", "before_relaxation": {"source": "a calculated one from the Alexandria database", "space_group": "C2/m", "cell": {"a": 7.248, "b": 12.554, "c": 8.049, "beta": 107.47}, "sites": [["K", "2a", 0, 0, 0], ["K", "4g", 0, 0.333, 0], ["Ho", "4h", 0, 0.1666, 0.5], ["Tm", "2d", 0, 0.5, 0.5], ["Se", "4i", 0.2366, 0, 0.7038], ["Se", "8j", 0.2336, 0.3343, 0.7037]]}}, "values": {"formation_energy_eV_per_atom": -2.053, "energy_above_hull_meV_per_atom": 0, "band_gap_eV": 2.27, "gap_is_direct": false, "least_direct_gap_eV": 2.8, "density_g_per_cm3": 5.4, "volume_Å3_per_atom": 27.95, "magnetic_order_without_4f_moments": "none", "dimensions_of_bonding": 3, "is_polar": false, "nearest_neighbours_Å": {"Tm–Se": 2.84, "Ho–Se": 2.86, "K–Se": 3.25}, "neighbours": {"K1": "6 Se (4 at 3.25 and 2 at 3.27 Å) [KSe₆ octahedron, angles 78 to 102°]", "K2": "6 Se (2 at 3.25, 2 at 3.26 and 2 at 3.27 Å) [KSe₆ octahedron, angles 78 to 101°]", "Ho": "6 Se at 2.86 Å [HoSe₆ octahedron, angles 86 to 93°]", "Tm": "6 Se at 2.84 Å [TmSe₆ octahedron]", "Se1": "1 Tm at 2.84 Å, 2 Ho at 2.86 Å and 3 K (2 at 3.26 and 1 at 3.27 Å)", "Se2": "1 Tm at 2.84 Å, 2 Ho at 2.86 Å and 3 K (2 at 3.25 and 1 at 3.27 Å)"}, "lowest_mixture_of_other_formulas": [{"formula": "KHoSe2", "space_group": "R-3m", "share_of_atoms": 0.667, "formation_energy_eV_per_atom": -2.055, "structure_is_by_analogy": true}, {"formula": "KTmSe2", "space_group": "R-3m", "share_of_atoms": 0.333, "formation_energy_eV_per_atom": -2.048, "structure_is_by_analogy": true}], "energy_above_that_mixture_meV_per_atom": 0}, "notes_on_the_results": {"notes": ["Through its 6 Se, Ho shares edges with 3 Ho and 3 Tm. Through its 6 Se, Tm shares edges with 6 Ho. That count leaves out K.", "No moments survive from a start with parallel spins.", "The band gap is indirect, from Γ to the zone-boundary point k = (0, 1, 0). The least direct gap lies at a point near k = (0, 0.85, 0). Here k is in the reciprocal axes of the conventional cell."], "on_the_method": {"known_error": "On compounds with a large volume per atom in our tests, it missed measured formation enthalpies by 0.06 eV per atom and volumes by 1.7% on average. Its competing phases and elements may have used any of our builds. Put on one zero, their energies agreed within 0.13 meV per atom in nine of ten, but about one magnetic run in fifty ended in another state."}}, "run_times": {"relaxation_and_ground_state": ["The learned potential PET-OMat, first guess at the structure, which DFT may not use (12 atoms): 10 s on 4 vCPUs (Intel Xeon).", "Our DFT code, r²SCAN+rVV10 single point (12 atoms, 30 k-points, spin-polarised): 40 s on 4 vCPUs (Intel Xeon).", "Our DFT code, r²SCAN+rVV10 single point (12 atoms, 135 k-points): 14 s on 16 vCPUs (Intel Xeon).", "Our DFT code, r²SCAN+rVV10 relaxation (12 atoms, 30 k-points, 5 steps): 14 s on 16 vCPUs (Intel Xeon).", "Our DFT code, r²SCAN+rVV10 single point with band energies, 3 runs (12 atoms, 30 k-points): from 10 s (bands at 47 k-points) to 15 s (bands at 69 k-points) on 16 vCPUs (Intel Xeon), summing to 35 s.", "Together these used 20 vCPU-minutes."]}}